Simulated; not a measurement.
{"property": "hyperfine couplings of a paramagnetic defect, as ESR and ENDOR would see them", "host": "monoclinic HfO₂", "formula": "HfO2", "defect": "Al on a site of Hf next to Zr on a site of Hf", "symbol": "Al_Hf–Zr_Hf", "charge": 0, "spin_S": "1/2", "method": "Every coupling is calculated by DFT, and not measured, in the plane-wave PAW program VASP 6.6.1 (a patched build), with the tensors as in Szász, Hornos, Marsman and Gali (Phys. Rev. B 88, 075202). Each is under its method's name: the screened hybrid HSE06; DD-PBE0, an unscreened hybrid with a share of 1/ε∞ = 0.22 of exact exchange (with ε∞ from r²SCAN in our DFT code); the meta-GGA r²SCAN; or the GGA PBEsol. With less exact exchange a trapped carrier tends to spread further. The cell has 144 sites, on r²SCAN's lattice from our DFT code, with the Γ point alone, a cutoff of 400 eV and the PAW files Al_GW, Hf_sv, O and Zr_sv_GW. The starting structure and the spin came from an earlier search over sites, shapes and spins, in r²SCAN and HSE06 in our DFT code. HSE06 relaxed it at that spin, aiming at forces under 0.05 eV/Å. Each method was then made self-consistent at that one structure and spin, from HSE06's orbitals. The contact term includes VASP's perturbative term for the core's polarisation at O, which VASP finds with a GGA's potential in every method. It leaves out the frozen core's polarisation at Al, Hf and Zr. No quadrupole coupling is given for Hf, as the field gradient there depends too much on the PAW file or on spin–orbit coupling. The calculation is scalar-relativistic, with no spin–orbit coupling, and so has no g shift and no orbital term. It has no vibrations either. Nuclear spins, moments and abundances are from EasySpin's table, after Stone (IAEA INDC(NDS)-0658 and 0650).", "lab_check": "For nuclei other than transition-metal guests' own, the method passed its check against 73 measured couplings of 45 centres: HSE06's median error in a coupling's size was 7%, with 65 within 30%. DD-PBE0's was 7%, r²SCAN's 10% and PBEsol's 19%. HSE06's median error in 16 measured quadrupole couplings' sizes was 8%, and 58 of 71 centres had the point group of their source's model. Signs weren't checked, and many of the measured values were read from abstracts or from others' tables. Another 8 measured centres have no finished calculation.", "known_error": "In tests in HSE06 on a few centres, the largest coupling of the atom with the most spin changed by up to 7% in a cell twice as large (5 centres, in SiC, AlN, Si₃N₄ and HfO₂), by up to 3% with a higher cutoff and finer grids (9 centres), and by under 1% when relaxed further (10). In the first two of those tests, weaker couplings changed by up to 11% and 6%. All of those were at the Γ point. For five more centres in smaller cells of InGaZnO₄, In₂O₃ and ZnO, three of them at a mean-value point, the higher cutoff and finer grids changed none by over 4%. In narrower gaps the spin reaches further, and the errors are larger: for Se⁺ in Si, in PBEsol, 512 sites on a mesh changed the nearest Si's coupling by about 20%, and a weaker one by over a factor of two. Each PAW file was tested on a few small radicals or free ions, against all-electron X2C in PySCF in the same functional, with the coupling's operator by our own code. Each isotope below has VASP's error in a for the worst test with s-like spin, and for the worst with pure p or d spin, whose a comes from polarisation alone, where there was such a test. Those errors are percentages of the all-electron HSE06 value, and a positive one lies on the side away from zero. With p or d spin, much of r²SCAN's and PBEsol's difference from HSE06 in a is this error in the core's treatment, so b and the atoms' spins compare the functionals more fairly. The field gradients weren't tested in that way. Quadrupole couplings of B, Zn, Ga, Ge and In may be somewhat off. Searching 61 defects again, with three times the random moves, found a lower state at 7 of their 183 stable charges (4%).", "definitions": "Couplings are for H = S·A·I, with the state's whole spin S, and include the sign of the isotope's magnetic moment. The isotropic part a is the contact term. The axial part b is half of the dipolar principal value of largest size, so an axial tensor has a + 2b along its axis and a − b across it. At g = 2, 28.0 MHz splits a line by 1 mT. Vzz is the electric field gradient's principal value of largest size, and η is |Vxx − Vyy|/|Vzz|. In the methods other than HSE06, b and Vzz are from the principal values whose axes lie nearest to HSE06's. An atom's spin is the net spin, in electrons, of all the space that is nearer to it than to any other atom, so a vacancy's is shared among its neighbours. The parts by angular momentum are those within its PAW sphere, which misses much of a diffuse orbital and can take in some of a neighbour's. Places are in Å from the defect's middle. They and the axes are in the Cartesian frame of the primitive cell below. A small v is a vacancy.", "notes": ["The search met a lower state, at this charge or another, in which the host had rearranged further or another defect had formed. That state wasn't taken as a start.", "The quadrupole coupling of Al may be somewhat too small, through its PAW file.", "A small a of Zr is rough, and wasn't used in finding the point group. The couplings were calculated with VASP's fine grid doubled. "], "structure_in_HSE06": {"in_words": "One Al lies 0.38 Å from a 7-fold site of Hf, with 6 O at 1.85 to 2.12 Å. One Zr lies on a 7-fold site of Hf, with 7 O at 2.05 to 2.42 Å. Those two atoms are 4.01 Å apart.", "atoms_as_element_x_y_z_spin": ["Al -0.21 1.37 1.44 -0.01", "Zr 0.21 -1.37 -1.44 0.00", "O 1.43 0.53 1.46 0.03", "O -1.26 0.07 2.39 0.00", "O 0.51 2.23 3.02 0.02", "O -0.90 0.33 -0.13 0.00", "O -1.70 2.63 2.02 0.01", "O 1.93 -0.31 -1.16 0.00", "O 1.37 -2.89 -2.18 0.00", "O 0.86 2.92 0.47 0.88", "O -0.46 0.09 -2.84 0.00", "O 0.94 -2.05 0.44 0.00", "O -1.36 -2.49 -0.48 0.00", "O -0.95 -2.45 -3.10 0.00", "O -1.48 2.85 -0.68 0.01"]}, "spin_on_all_atoms_by_element": {"HSE06": {"Al": -0.01, "Hf": -0.02, "O": 1.03, "Zr": 0.0}, "DD-PBE0": {"Al": -0.01, "Hf": -0.02, "O": 1.03, "Zr": 0.0}, "r²SCAN": {"Al": -0.01, "Hf": -0.03, "O": 1.04, "Zr": 0.0}, "PBEsol": {"Al": -0.01, "Hf": -0.03, "O": 1.04, "Zr": 0.0}}, "isotopes": {"²⁷Al": {"I": "5/2", "γ/2π_MHz/T": 11.103, "Q_barn": 0.1466, "natural_abundance_percent": 100.0, "tests_on_radicals": {"with s-like spin": {"all_electron_a_in_HSE06_MHz": 640, "VASP's_error_percent": {"HSE06": -1, "r²SCAN": -5, "PBEsol": 0}}, "with pure p spin": {"all_electron_a_in_HSE06_MHz": -118, "VASP's_error_percent": {"HSE06": 4, "r²SCAN": 11, "PBEsol": -4}}, "VASP's_error_in_b_in_HSE06_percent": 0}}, "⁹¹Zr": {"I": "5/2", "γ/2π_MHz/T": -3.975, "Q_barn": -0.176, "natural_abundance_percent": 11.22, "tests_on_radicals": {"with pure d spin": {"all_electron_a_in_HSE06_MHz": 241, "VASP's_error_percent": {"HSE06": 16, "r²SCAN": 58}}, "with s-like spin": {"all_electron_a_in_HSE06_MHz": -255, "VASP's_error_percent": {"HSE06": -12, "r²SCAN": -9, "PBEsol": -10}}, "VASP's_error_in_b_in_HSE06_percent": 0}}, "¹⁷O": {"I": "5/2", "γ/2π_MHz/T": -5.774, "Q_barn": -0.0256, "natural_abundance_percent": 0.038, "tests_on_radicals": {"with s-like spin": {"all_electron_a_in_HSE06_MHz": -275, "VASP's_error_percent": {"HSE06": 3, "r²SCAN": 15, "PBEsol": 6}}, "with pure p spin": {"all_electron_a_in_HSE06_MHz": -58.8, "VASP's_error_percent": {"HSE06": 5, "r²SCAN": 69, "PBEsol": 19}}, "VASP's_error_in_b_in_HSE06_percent": 2}}, "¹⁷⁷Hf": {"I": "7/2", "γ/2π_MHz/T": 1.728, "Q_barn": 3.37, "natural_abundance_percent": 18.6, "tests_on_radicals": {"with pure d spin": "none", "with s-like spin": {"all_electron_a_in_HSE06_MHz": 511, "VASP's_error_percent": {"HSE06": 10, "r²SCAN": 10, "PBEsol": 12}}, "VASP's_error_in_b_in_HSE06_percent": -7}}}, "about_the_shells": "No symmetry was imposed on the runs. The approximate point group has those of the crystal's operations that keep the nearby atoms within 0.07 Å (0.2 Å in a flexible network, if its bonds match), and the main spins and their couplings within 15%, in HSE06 or on a mesh if one was run. Spins and tensors are averaged over it, since the supercell and its k-point often have less symmetry than the defect. Where they split like nuclei by more than that, the group found is too low. A shell is the nuclei of one element that lie about as far from the defect's middle and whose principal values match within about 5% of the largest, by symmetry or by chance. Its values are their mean, and its place, neighbours and axis are those of one of them. Only the defect's own atoms, those with the most spin and the most strongly coupled are given, and none that lies nearly as close to the defect's image in the next cell. The values are for one frozen structure, whose spin can be gathered on fewer atoms than ESR finds. A real centre that hops or tunnels between like distortions shows their average, and one on another of the host's sites may differ.", "approximate_point_group": "C1", "shells": [{"nucleus": "²⁷Al", "count": 1, "role": "the defect's own", "place_Å": "-0.21 1.37 1.44", "from_the_nearest_atom_with_the_most_spin_Å": 2.12, "neighbours": "6 O at 1.85 to 2.12 Å", "spin_on_each_atom": {"HSE06": -0.007, "DD-PBE0": -0.007, "r²SCAN": -0.008, "PBEsol": -0.006}, "spin_in_its_sphere_in_HSE06": {"s": -0.002, "p": -0.003, "d": -0.001}, "isotropic_a_MHz": {"HSE06": -14.4, "DD-PBE0": -14.4, "r²SCAN": -15.0, "PBEsol": -15.1}, "axial_b_MHz": {"HSE06": 0.84, "DD-PBE0": 0.83, "r²SCAN": 0.66, "PBEsol": 0.47}, "principal_values_in_HSE06_MHz": [-15.3, -15.3, -12.8], "axis_of_b_in_HSE06": "0.60 0.72 -0.36", "quadrupole_coupling_eQVzz/h_MHz": {"HSE06": 6.55, "DD-PBE0": 6.48, "r²SCAN": 5.88, "PBEsol": 5.4}, "η_in_HSE06": 0.46}, {"nucleus": "⁹¹Zr", "count": 1, "role": "the defect's own", "place_Å": "0.21 -1.37 -1.44", "from_the_nearest_atom_with_the_most_spin_Å": 4.75, "neighbours": "7 O at 2.05 to 2.42 Å", "spin_on_each_atom": {"HSE06": 0.0, "DD-PBE0": 0.0, "r²SCAN": 0.0, "PBEsol": -0.001}, "isotropic_a_MHz": {"HSE06": 0.05, "DD-PBE0": 0.06, "r²SCAN": 0.16, "PBEsol": 1.4}, "axial_b_MHz": {"HSE06": -0.08, "DD-PBE0": -0.09, "r²SCAN": -0.11, "PBEsol": -0.15}, "principal_values_in_HSE06_MHz": [0.16, 0.12, -0.12], "axis_of_b_in_HSE06": "0.32 0.80 0.51", "quadrupole_coupling_eQVzz/h_MHz": {"HSE06": -37.7, "DD-PBE0": -37.6, "r²SCAN": -37.3, "PBEsol": -36.6}, "η_in_HSE06": 0.12}, {"nucleus": "¹⁷O", "count": 1, "role": "the one with the most spin in HSE06", "place_Å": "0.86 2.92 0.47", "neighbours": "1 Al at 2.12 Å and 2 Hf at 2.29 Å", "spin_on_each_atom": {"HSE06": 0.878, "DD-PBE0": 0.863, "r²SCAN": 0.783, "PBEsol": 0.606}, "spin_in_its_sphere_in_HSE06": {"s": 0.013, "p": 0.694}, "isotropic_a_MHz": {"HSE06": -49.8, "DD-PBE0": -47.3, "r²SCAN": -95.1, "PBEsol": -23.7}, "core's_part_of_a_in_HSE06_MHz": 109, "axial_b_MHz": {"HSE06": -128, "DD-PBE0": -127, "r²SCAN": -116, "PBEsol": -87.8}, "principal_values_in_HSE06_MHz": [-306, 78.9, 78.0], "axis_of_b_in_HSE06": "-0.54 0.68 0.50", "quadrupole_coupling_eQVzz/h_MHz": {"HSE06": -14.4, "DD-PBE0": -14.2, "r²SCAN": -12.7, "PBEsol": -8.77}, "η_in_HSE06": 0.24}, {"nucleus": "¹⁷O", "count": 1, "place_Å": "1.37 2.29 -2.15", "from_the_nearest_atom_with_the_most_spin_Å": 2.74, "neighbours": "3 Hf at 2.04 to 2.17 Å", "spin_on_each_atom": {"HSE06": 0.039, "DD-PBE0": 0.042, "r²SCAN": 0.054, "PBEsol": 0.067}, "spin_in_its_sphere_in_HSE06": {"s": 0.001, "p": 0.036}, "isotropic_a_MHz": {"HSE06": -8.88, "DD-PBE0": -8.66, "r²SCAN": -11.5, "PBEsol": -6.42}, "core's_part_of_a_in_HSE06_MHz": 5.82, "axial_b_MHz": {"HSE06": -7.09, "DD-PBE0": -7.49, "r²SCAN": -9.3, "PBEsol": -10.7}, "principal_values_in_HSE06_MHz": [-23.1, -1.96, -1.63], "axis_of_b_in_HSE06": "-0.22 -0.12 0.97", "quadrupole_coupling_eQVzz/h_MHz": {"HSE06": 1.24, "DD-PBE0": 1.21, "r²SCAN": 1.13, "PBEsol": 1.01}, "η_in_HSE06": 0.76}, {"nucleus": "¹⁷O", "count": 1, "place_Å": "1.43 0.53 1.46", "from_the_nearest_atom_with_the_most_spin_Å": 2.65, "neighbours": "1 Al at 1.85 Å and 2 Hf at 2.04 to 2.13 Å", "spin_on_each_atom": {"HSE06": 0.033, "DD-PBE0": 0.037, "r²SCAN": 0.055, "PBEsol": 0.08}, "spin_in_its_sphere_in_HSE06": {"s": 0.001, "p": 0.03}, "isotropic_a_MHz": {"HSE06": -7.06, "DD-PBE0": -7.05, "r²SCAN": -10.5, "PBEsol": -6.69}, "core's_part_of_a_in_HSE06_MHz": 4.88, "axial_b_MHz": {"HSE06": -6.12, "DD-PBE0": -6.69, "r²SCAN": -9.46, "PBEsol": -12.5}, "principal_values_in_HSE06_MHz": [-19.3, -0.97, -0.9], "axis_of_b_in_HSE06": "0.06 0.82 -0.56", "quadrupole_coupling_eQVzz/h_MHz": {"HSE06": -1.12, "DD-PBE0": -1.08, "r²SCAN": -0.86, "PBEsol": -0.87}, "η_in_HSE06": 0.44}, {"nucleus": "¹⁷⁷Hf", "count": 1, "place_Å": "2.72 4.23 0.73", "from_the_nearest_atom_with_the_most_spin_Å": 2.29, "neighbours": "7 O at 2.02 to 2.29 Å", "spin_on_each_atom": {"HSE06": -0.01, "DD-PBE0": -0.01, "r²SCAN": -0.011, "PBEsol": -0.009}, "spin_in_its_sphere_in_HSE06": {"p": -0.001, "d": -0.009}, "isotropic_a_MHz": {"HSE06": -15.2, "DD-PBE0": -14.9, "r²SCAN": -15.1, "PBEsol": -12.4}, "axial_b_MHz": {"HSE06": -0.8, "DD-PBE0": -0.78, "r²SCAN": -0.76, "PBEsol": -0.52}, "principal_values_in_HSE06_MHz": [-16.8, -14.7, -14.1], "axis_of_b_in_HSE06": "0.81 0.58 -0.06"}, {"nucleus": "¹⁷⁷Hf", "count": 1, "place_Å": "0.14 3.79 -1.52", "from_the_nearest_atom_with_the_most_spin_Å": 2.29, "neighbours": "7 O at 2.04 to 2.29 Å", "spin_on_each_atom": {"HSE06": -0.011, "DD-PBE0": -0.011, "r²SCAN": -0.011, "PBEsol": -0.01}, "spin_in_its_sphere_in_HSE06": {"p": -0.001, "d": -0.01}, "isotropic_a_MHz": {"HSE06": -14.0, "DD-PBE0": -13.8, "r²SCAN": -14.2, "PBEsol": -12.3}, "axial_b_MHz": {"HSE06": -0.72, "DD-PBE0": -0.7, "r²SCAN": -0.7, "PBEsol": -0.48}, "principal_values_in_HSE06_MHz": [-15.5, -13.6, -13.0], "axis_of_b_in_HSE06": "0.32 -0.49 0.81"}, {"nucleus": "¹⁷O", "count": 1, "place_Å": "1.44 5.62 1.47", "from_the_nearest_atom_with_the_most_spin_Å": 2.93, "neighbours": "3 Hf at 2.02 to 2.16 Å", "spin_on_each_atom": {"HSE06": 0.022, "DD-PBE0": 0.024, "r²SCAN": 0.031, "PBEsol": 0.04}, "spin_in_its_sphere_in_HSE06": {"s": 0.001, "p": 0.021}, "isotropic_a_MHz": {"HSE06": -3.82, "DD-PBE0": -3.67, "r²SCAN": -5.43, "PBEsol": -2.49}, "core's_part_of_a_in_HSE06_MHz": 3.38, "axial_b_MHz": {"HSE06": -4.19, "DD-PBE0": -4.41, "r²SCAN": -5.53, "PBEsol": -6.4}, "principal_values_in_HSE06_MHz": [-12.2, 0.5, 0.23], "axis_of_b_in_HSE06": "0.44 0.90 0.00", "quadrupole_coupling_eQVzz/h_MHz": {"HSE06": -0.98, "DD-PBE0": -0.98, "r²SCAN": -1.0, "PBEsol": -0.92}, "η_in_HSE06": 0.66}], "agreement_between_methods": {"about": "Each is against HSE06. The overlap is 1 − Σ|s − s′|/Σ(|s| + |s′|) over all atoms, and is 1 where their spins are the same. The counts and the mean are over the shells above that have a principal value of 5 MHz or more in HSE06, and the mean is of the changes' sizes, in the principal value whose axis lies nearest to that of HSE06's largest. DD-PBE0 has nearly HSE06's share of exact exchange in this host, so their agreement is little test.", "DD-PBE0": {"overlap_of_the_atoms'_spins": 0.99, "shells_with_the_same_sign_of_a": "7 of 7", "same_strongest_shell": true, "mean_change_in_the_largest_principal_value_percent": 2}, "r²SCAN": {"overlap_of_the_atoms'_spins": 0.91, "shells_with_the_same_sign_of_a": "7 of 7", "same_strongest_shell": true, "mean_change_in_the_largest_principal_value_percent": 18}, "PBEsol": {"overlap_of_the_atoms'_spins": 0.74, "shells_with_the_same_sign_of_a": "7 of 7", "same_strongest_shell": true, "mean_change_in_the_largest_principal_value_percent": 26}}, "host_crystal": {"space_group": "P2_1/c", "primitive_cell_Å": ["5.1136 0.0000 -0.0068", "0.0000 5.1816 0.0000", "-0.8647 0.0000 5.2237"], "supercell_matrix": [[-1, 2, -1], [1, 2, 1], [2, -1, -1]], "nearest_image_Å": 12.4}, "run_times": ["a rough start in PBEsol or PBEsol+U, an HSE06 relaxation, and the couplings in HSE06 and then in the three other methods, in VASP (144 atoms): 10,447 s on 16 vCPUs (Intel Xeon)."]}